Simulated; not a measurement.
{"formula": "Co4As3S5", "space_group": "R3", "property": "relaxed structure and formation energy", "method": {"name": "r²SCAN", "program": "dft", "known_error": "On magnetic metals in our tests, it missed measured formation enthalpies by 0.08 eV per atom and volumes by 2% on average. Its competing phases and elements may have used any of our builds. Put on one zero, their energies agreed within 0.13 meV per atom in nine of ten, but about one magnetic run in fifty ended in another state."}, "notes": ["A learned potential took the relaxation's first steps, and DFT finished it. No distortion of lower symmetry was looked for, except any that an order of spins or orbitals brings, so the crystal may be unstable against one.", "The hull is built from a list of measured and predicted phases of these elements, in the same method. Most of those were relaxed by a learned potential and then loosely by DFT, which in a few left the potential's cell as it was.", "In our tests the cohesive energies of 22 transition metals missed by 0.4 eV per atom on average, and a compound carries its elements' errors in proportion.", "The states at the Fermi level are averaged over about 0.1 eV.", "A label such as Co1 counts that element's sites, in the structure's order.", "Our list of phases has no other structure of this formula, so none was compared.", "r²SCAN can give a metal moments that are too large, or that the real one lacks, and can choose the wrong order."], "structure": {"cell": {"a": 7.859, "c": 9.588}, "sites": [["Co", "3a", 0, 0, 0], ["Co", "9b", 0.0007, 0.5067, 0.992], ["As", "9b", 0.0074, 0.2519, 0.8672], ["S", "3a", 0, 0, 0.3781], ["S", "3a", 0, 0, 0.6058], ["S", "9b", 0.0909, 0.6772, 0.7876]], "relaxed_in": "r²SCAN", "before_relaxation": {"source": "a calculated one, made by putting other elements into a structure from the Materials Project or the Crystallography Open Database and relaxing it with the learned potential PET-OMat", "space_group": "R3", "cell": {"a": 7.832, "c": 9.695}, "sites": [["Co", "3a", 0, 0, 0], ["Co", "9b", 0.0016, 0.5091, 0.9903], ["As", "9b", 0.004, 0.2504, 0.8661], ["S", "3a", 0, 0, 0.3749], ["S", "3a", 0, 0, 0.6086], ["S", "9b", 0.0904, 0.6759, 0.7858]]}}, "values": {"formation_energy_eV_per_atom": -0.437, "energy_above_hull_meV_per_atom": 40, "cohesive_energy_eV_per_atom": 3.96, "band_gap_eV": 0.0, "states_at_fermi_level_per_eV_per_atom": 0.28, "unenhanced_sommerfeld_coefficient_mJ_per_K2_per_mol_of_atoms": 0.66, "density_g_per_cm3": 6.03, "volume_Å3_per_atom": 14.25, "magnetic_order": "ferromagnetic", "kind_of_order_is_decided_in_this_method": true, "net_moment_μB_per_formula_unit": 1.0, "dimensions_of_bonding": 3, "is_polar": true, "nearest_neighbours_Å": {"S–S": 2.18, "Co–S": 2.27, "As–S": 2.28}, "neighbours": {"Co1": "3 S at 2.27 Å and 3 As at 2.33 Å [CoS₃As₃ octahedron, angles 85 to 96°]", "Co2": "4 S at 2.28 to 2.33 Å and 2 As at 2.35 and 2.36 Å [CoS₄As₂ octahedron, angles 84 to 96°]", "As": "1 S at 2.28 Å and 3 Co (1 at 2.33, 1 at 2.35 and 1 at 2.36 Å)", "S1": "1 S at 2.18 Å and 3 Co at 2.32 Å", "S2": "1 S at 2.18 Å and 3 Co at 2.33 Å", "S3": "3 Co (1 at 2.27, 1 at 2.28 and 1 at 2.30 Å) and 1 As at 2.28 Å"}, "shortest_distances_of_other_pairs_Å": {"Co–Co": 3.85}, "lowest_mixture_of_other_formulas": [{"formula": "CoAsS", "space_group": "Pmn2_1", "share_of_atoms": 0.75, "formation_energy_eV_per_atom": -0.482, "structure_is_from": "the Materials Project"}, {"formula": "CoS2", "space_group": "Pa-3", "share_of_atoms": 0.25, "formation_energy_eV_per_atom": -0.46, "structure_is_from": "the Materials Project"}], "energy_above_that_mixture_meV_per_atom": 40}, "notes_on_the_results": {"notes": ["Through its 3 S, Co1 shares corners with 6 Co (Co–S–Co 116 to 117°). Through its 4 S, Co2 shares corners with 8 Co (Co–S–Co 115 to 117°). That count leaves out As.", "The formation energy is relative to ferromagnetic fcc Co (lower in r²SCAN than its usual form), black As (not its usual form) and orthorhombic S₈.", "It has no gap, as the valence and conduction bands overlap, by at least 0.30 eV."]}, "run_times": {"relaxation_and_ground_state": ["r²SCAN single point, 3 runs (12 atoms): from 13 s (196 k-points, light settings) to 27 s (196 k-points, spin-polarised, light settings) on 4 vCPUs (AMD EPYC), summing to 57 s.", "r²SCAN single point, 18 runs (spin-polarised): from 12 s (12 atoms, 256 k-points, light settings) to 1.8 min (24 atoms, 324 k-points) on 16 vCPUs (AMD EPYC), summing to 13 min.", "r²SCAN relaxation, 3 runs (spin-polarised): from 29 s (12 atoms, 250 k-points, 7 steps) to 3.4 min (24 atoms, 128 k-points, 11 steps) on 16 vCPUs (AMD EPYC), summing to 5.1 min.", "r²SCAN single point with band energies, 4 runs (12 atoms, 648 k-points, spin-polarised): from 30 s (bands at 31 k-points) to 49 s (bands at 246 k-points) on 16 vCPUs (AMD EPYC), summing to 2.5 min.", "Together these used 5.5 vCPU-hours."]}}